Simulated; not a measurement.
{"formula": "Zr3Fe2Zn3", "space_group": "P-62m", "property": "electric field gradients and quadrupole couplings", "method": {"name": "r²SCAN", "program": "dft", "known_error": "In our tests on 74 crystals, none a known magnet or with a U, 83 quadrupole couplings lay typically 10% from the measured ones, but small ones can be far off, and in four salts with nearly degenerate d orbitals Fe's Mössbauer splittings were mostly 1.6 to 3 times too large."}, "notes": ["The gradients are for atoms at rest. Vzz is the tensor's principal value of largest size. A coupling is the size of eQVzz/h, for the isotope's tabulated quadrupole moment Q (Stone, IAEA, INDC(NDS)-0833, 2021).", "The gradients are those of the magnetic state, whose order, uneven filling of the orbitals or slight distortion can give a site a gradient or an asymmetry that the structure's symmetry forbids. Where it makes a site's atoms differ, the largest is given. An NQR line leaves out the hyperfine field of that order, which would split it.", "The remaining notes are on the crystal's structure and ground state.", "r²SCAN puts the magnetic metals Cr, Fe and Co too low in energy beside many of their compounds, so one that has been made can seem unstable, most of all where that element is among its competing phases.", "r²SCAN can give a metal moments that are too large, or that the real one lacks, and can choose the wrong order."], "caution": "Some of these results are doubtful; see the notes after them.", "structure": {"cell": {"a": 6.651, "c": 3.57}, "sites": [["Zr", "3f", 0.4058, 0, 0], ["Fe", "2d", "1/3", "2/3", 0.5], ["Zn", "3g", 0.7659, 0, 0.5]], "relaxed_in": "r²SCAN", "starting_structure": "a guess, made by putting other elements into a known structure and scaling its cell"}, "values": {"sites": {"Zr": {"Vzz_1e21_V_per_m2": 9.19, "asymmetry": 0.05, "isotope": "91Zr", "quadrupole_coupling_size_MHz": 39.1, "highest_NQR_line_MHz": 11.7}, "Fe": {"Vzz_1e21_V_per_m2": 0.69, "asymmetry": 0.0}, "Zn": {"Vzz_1e21_V_per_m2": 4.38, "asymmetry": 0.92, "Vzz_axis": "along c", "isotope": "67Zn", "quadrupole_coupling_size_MHz": 12.9, "highest_NQR_line_MHz": 3.46}}}, "ground_state": {"method": "r²SCAN", "program": "dft", "energy_above_hull_meV_per_atom": 157, "magnetic_order": "ferromagnetic"}, "notes_on_the_results": {"notes": ["At Zr and Fe, a coarser mesh of k-points may change the gradient by up to a quarter, or by 0.04 × 10²¹ V/m² where it is small.", "Where the asymmetry is near 1, Vzz's sign and axis say little."]}, "run_times": {"this_property": ["r²SCAN single point with electric field gradients, 2 runs (8 atoms, spin-polarised): 57 s (1,800 k-points) and 82 s (3,381 k-points) on 16 vCPUs (AMD EPYC)."]}}